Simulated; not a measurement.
{"film": "amorphous In–Ga–Zn oxide (In:Ga:Zn = 3:2:1)", "defect": "an added H₂ molecule", "series": "H₂ molecules in amorphous In–Ga–Zn oxide (In:Ga:Zn = 3:2:1), from site to site", "method": "Plane-wave PAW DFT in our DFT code, at the one k-point (¼, ¼, ¼) and at the film's own fixed lattice. r²SCAN found the structures, with the middle of a smooth cutoff at 330 eV in the searches and then at 540 eV. HSE06, DD-PBE0 and HISS are single points at those structures, at 510 eV. DD-PBE0 has 1/ε∞ = 0.267 of exact exchange, by the film's calculated ε∞, and HISS is a double range-separated hybrid. An even number of electrons was relaxed without spin, and then tested for a lower magnetic state in r²SCAN, but in the hybrids only at saddles with a narrow gap. \"HSE06, relaxed\" is no single point, but has each structure converged again in HSE06. At each charge DFT relaxed starting structures about the site, and for a full shell that stayed there a learned potential proposed more. The lowest form at the site was taken, which needn't be the lowest in the cell. Where hops were searched, it then settled, step by step, into any lower minimum that it reaches with its electrons kept, either over less than 0.2 eV or, if that minimum is no hop away, by a way no higher than its lowest hop. Values are for the settled form unless they say otherwise. Only intact H₂ was searched, and a split pair may lie lower. Its turning is treated as a harmonic vibration, which is crude in a wide void. A formation energy has the Fermi level at the conduction edge, counts O from ½O₂ and H from ½H₂ at rest, and has Kumagai and Oba's correction for a charge's images. A level (q/q′) is the Fermi level at which those charges tie. Levels are counted from the same method's conduction edge in the perfect cell, with its atoms at rest, so a negative one is in the gap and a positive one in the band. That edge is at Γ, from a 2×2×2 mesh. Electrons that spread over more than a quarter of the atoms are the band's, and give no value. Atoms' shares and charges, lengths and harmonic wavenumbers are r²SCAN's. A free energy adds the ideal gas and three modes for each atom that comes or goes, and no other change in the film's vibrations or edges. To see whether the glass itself had relaxed, each full shell's form was undone, with any missing O put back in the best of up to 25 holes. A form one hop away wasn't, and may include such a gain. It's the end of one of the lowest few hops, and others may end lower. In, Ga and Zn count as bonded to O within 2.65, 2.35 and 2.5 Å, and to H within 2.45, 2.2 and 2.25. A bond to O is broken or made if it passes that by 0.15 Å on both sides. Coordinates are in Å from the O, the vacant site, the H or the middle of two H.", "film's_making": "The film is modelled by 8 cubic, periodic and stoichiometric cells of 174 atoms, with no surface and no hydrogen of their own. A learned potential cooled each from a melt, at 10 K/ps from 1,900 to 700 K, at no pressure. r²SCAN relaxed the cells to zero pressure, though a cube keeps a shear stress of about 1 GPa, and aged them: it put a vacancy (neutral, and +2) or a proton at each O, or a hydride beside each metal atom, relaxed, undid that and relaxed again, and kept any form that was over 0.04 eV lower with no O–O or metal–metal bond. A wider search can still find lower ones. A sputtered or ALD film isn't made so, and its structure may differ.", "known_errors": "At 34 sites r²SCAN's search was repeated with twice the effort and another seed. Of their 60 forms, 49 kept their energy within 0.05 eV. Seven came out lower, by up to 0.4 eV (about 30% of r²SCAN's gap), and four higher, by up to 0.75. Forms in five compositions were relaxed again in cells eight times as large, in r²SCAN at the lower cutoff and with no new search. Some bare vacancies then gave their electrons to the band, and fell by 0.4 to 1.5 eV (30% of r²SCAN's gap or more), so the small cell can hold forms that a film wouldn't. They were all three neutral ones whose filled level lay within 0.3 eV of the conduction edge, three of 13 from there to 0.7, and seven of nine at +1 within 0.6, but none of 13 deeper forms. With electrons kept at the defect, 39 levels moved by 0.05 eV (root mean square; 4% of that gap), and 81 formation energies by 0.06, but 20 others, in which more than five atoms move over 0.5 Å, by 0.18 (15%). At the same structures, 16 r²SCAN levels differed in VASP by 0.04 eV, and 40 formation energies by 0.07 (root mean squares; 3 and 5% of the gap). From each method's conduction edge, 29 levels lay on average 0.57 eV higher in r²SCAN than in the RPA with G₀W₀'s edge, and 0.40 higher in HSE06 (19 and 14% of G₀W₀'s gap). DD-PBE0's and HISS's differed from the RPA's by 2 and 5% of it (root mean squares), though their gaps are 17% wider.", "lab_check": "We found no measured energy of H₂ in such a film, so that is unchecked. In crystalline ZnO, r²SCAN's harmonic H–H stretch was 1.4% under the one that measured lines imply.", "cell": {"atoms": "In36 Ga24 Zn12 O102", "side_Å": 13.07, "film's_density_g/cm³": 6.15}, "site": "cell 1, site 126, an O that was chosen beside its cell's widest void", "cell's_gap_eV": {"r²SCAN": 1.32, "HSE06": 2.41, "DD-PBE0": 3.26, "HISS": 3.31, "HSE06, relaxed": 2.5}, "charges": [{"charge": "0", "starting_structures": "33, of which 2 went to another place or bonding", "hydrogen_is": "H₂", "hydrogen": [{"nearest_O_Å": 2.276, "other_H_Å": 0.749, "Bader_charge_e": 0.06}, {"nearest_O_Å": 2.492, "other_H_Å": 0.749, "Bader_charge_e": -0.08}], "from_the_chosen_site_Å": 2.61, "film's_change": {"furthest_move": "O by 0.16 Å"}, "atoms_within_3.5_Å_xyz": "H -0.06 0.31 -0.19; H 0.06 -0.31 0.19; Ga -1.13 -2.07 -1.06; O -0.29 2.57 -0.34; O 2.57 0.58 0.31; O -1.43 -0.61 -2.18; O -0.47 -0.03 2.67; O -1.50 -2.17 0.75; O 1.69 -1.81 1.36; In -2.33 -0.55 1.68; In 2.56 -1.38 -0.39; In 1.90 0.15 2.27; O -2.88 0.82 0.03; O 0.49 -2.91 -1.43; Zn -2.10 2.56 0.31; Ga 0.64 2.67 -1.89; Zn -0.15 0.23 -3.39; O 1.64 1.27 -2.78", "H's_wavenumbers_cm⁻¹": [4271, 626, 570, 414, 378, 282], "formation_energy_eV": {"r²SCAN": 0.19, "HSE06": 0.27, "DD-PBE0": 0.25, "HISS": 0.17, "HSE06, relaxed": 0.27}, "a_lower_form_one_hop_away": {"hop": "from H₂ to one H on metal and a hydroxyl", "barrier_in_r²SCAN_eV": 0.53, "formation_energy_eV": {"r²SCAN": 0.0, "HSE06": 0.09, "DD-PBE0": 0.08, "HISS": 0.11, "HSE06, relaxed": 0.09}}, "to_add_for_a_free_energy_eV": {"for its H, against 0.05 bar of H₂": {"100 °C": 0.61, "250 °C": 0.82, "400 °C": 1.03}}}], "note_on_the_runs": "A run of rough relaxations has up to four, with the time of all and the steps of the longest.", "run_times": ["rough r²SCAN relaxations of a search, in our DFT code, 10 runs (174 to 176 atoms): 51 to 673 s each on 8 vCPUs (AMD EPYC).", "relaxations with a learned potential, and not DFT (176 atoms): 9 s on one shared H100.", "r²SCAN relaxation and single point, in our DFT code (176 atoms): 170 s on 8 vCPUs (AMD EPYC).", "single points in HSE06, DD-PBE0, HISS, with the search for lower states, in our DFT code, 2 runs (174 to 176 atoms): 38 to 39 s each on one H200.", "HSE06 relaxation and single point, in our DFT code, 2 runs (174 to 176 atoms): 20 to 23 s each on one H200.", "r²SCAN force constants by finite differences, in our DFT code (176 atoms): 299 s on 8 vCPUs (AMD EPYC).", "the molecule H₂ in each method, in our DFT code (2 atoms): 179 s on 8 vCPUs (AMD EPYC).", "rough r²SCAN relaxations of a search, in our DFT code (174 atoms): 8 s on one H200.", "r²SCAN relaxation and single point, in our DFT code (174 atoms): 12 s on one H200.", "single points in r²SCAN, HSE06, DD-PBE0, HISS, with the search for lower states, in our DFT code (174 atoms): 121 s on one H200.", "single points in HSE06, with the search for lower states, in our DFT code (174 atoms): 51 s on one H200."]}